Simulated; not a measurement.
{"material": "amorphous SiO₂/largely crystalline HfO₂ with an oxide layer of 75% Sr and 25% Y", "family": "dipole layers between amorphous silica and largely crystalline hafnia", "design": {"dopant": "Y", "codopant": "Sr", "share": 75}, "added_cations_1e14_per_cm2": {"Sr": 5.44, "Y": 1.81}, "method": "Learned potentials made this structure. NEP89 quenched the two films, and PET-MAD relaxed them, and then, with every mass set to 25 u, melted the middle of the stack at 5000 K, held it at 3200 K for 4.5 ps, cooled it to 1400 K in 9 ps and then to 100 K, and relaxed it. r²SCAN at 500 eV (PAW, Γ point, dipole correction) then relaxed it for up to 12 steps, towards 0.12 eV/Å. Atoms tagged 0 stayed where the potentials put them, and those tagged 2 moved as one body. The undoped stacks' and crystalline oxides' values were calculated beforehand in the DFT code, with the same PAW files. A threshold shift is the vacuum step of a blank, which is the same stack with a layer of HfO₂, less this stack's.", "check_against_measurements": "This method missed its check: for six elements, differences between mean shifts were 0.32 V off, where 0.25 was allowed and predicting no change gives 0.44. That supports a large change's direction, and not its size. The other quantities are unchecked. Measured with Sr alone, in other stacks: the most negative of five caps of unknown dose (Kirsch et al., Applied Physics Letters, 2008), whose shifts were 0.25 to 0.6 V in size (Sivasubramani et al., VLSI Symposium 2007). Measured with Y alone, in other stacks: −0.14 V for 0.1 nm of its oxide, and −0.22 V for 0.7 nm (Zheng et al., IEEE Transactions on Electron Devices, 2022).", "limits": "There is no silicon channel, gate metal or fixed charge, and the layer was put at the interface by hand. The potentials have no explicit long-range electrostatics. PET-MAD's energies favour large dipoles more than r²SCAN's do, so it probably exaggerates differences between layers. The slab's free faces can set its gap. The melt's height is fixed by an assumed volume for each oxide, which the added thickness mostly repeats.", "note": "This is one small glass. Its step scatters from glass to glass by 0.6 to 1.2 V, depending on the layer, so only the mean of many is a prediction. A state's shares are as the DFT code divides it among the atoms, and another division would give other shares.", "zero_of_the_shifts": "The blank only adds HfO₂ to HfO₂, which should shift nothing, yet its vacuum step lies 0.26 ± 0.05 V from that of the stack with no layer, for an unknown cause. So the zero of these shifts is unsure by about that much, and those from the blank were mostly more negative than the measured ones.", "threshold_shift_of_all_cells_V": {"mean": -1.021, "standard_error": 0.069, "cells": 126, "mean_from_the_stack_with_no_layer": -0.76}, "r2SCAN": {"vacuum_step_hafnia_less_silica_eV": -1.403, "slab_gap_eV": 4.112, "highest_filled_state_shares": {"O": 0.93, "Si": 0.0, "Hf": 0.04, "Sr": 0.02, "Y": 0.0}, "lowest_empty_state_shares": {"O": 0.41, "Si": 0.0, "Hf": 0.57, "Sr": 0.02, "Y": 0.0}, "threshold_shift_V": -0.597, "largest_force_left_eV_per_angstrom": 0.11, "dopants": {"Sr": {"effective_coordination_number": 5.22, "oxygen_bond_angstrom": 2.562, "share_of_its_oxygens_on_Si": 0.29, "share_of_its_oxygens_on_Hf": 0.77}, "Y": {"effective_coordination_number": 4.63, "oxygen_bond_angstrom": 2.259, "share_of_its_oxygens_on_Si": 0.6, "share_of_its_oxygens_on_Hf": 0.4}}, "Si_O_Si_bridges": 43, "oxygens_on_one_Si": 10, "O_O_bonds": 0}, "HSE06_on_that_structure": {"vacuum_step_hafnia_less_silica_eV": -1.558, "slab_gap_eV": 5.149}, "structure_from_the_learned_potentials": {"cell_angstrom": [10.5, 10.5, 29.0], "elements": "O O O O Si O O Si O O O Si O O Si O O Si O O O O O O O O O O Si O Si O Si O O Si O Si O O O O Si O Si O O Si O O Si Si Si O O Si O O O O O Si Si O Si Si O Si Si Si O O O O O O O O O O O Hf Hf O Hf Hf O O O O O O O O O O O O O Hf O Hf O Hf O O O Hf O O O O Hf O O O O O Hf O Hf O Hf Hf Hf Hf Hf Hf Hf Hf O O O Hf Hf O O Hf O O O Hf O Hf Sr Sr Y O O Sr Sr O O O Sr O Y O O O Sr", "tags": "10111101010011110011001101001001100010001001010101010111000000010100100111211111222121211122212122222212121112221111221211211111212212222222111211111111111111111", "positions_angstrom": [[1.049, 1.552, 10.051], [8.316, 8.392, 5.327], [4.635, 2.901, 14.158], [0.304, 3.094, 11.917], [1.631, 2.57, 11.153], [8.5, 7.436, 12.12], [6.318, 6.711, 5.149], [4.036, 3.689, 10.204], [1.421, 1.264, 5.403], [6.481, 0.451, 10.11], [6.534, 1.057, 5.828], [5.37, 5.598, 5.84], [3.992, 10.138, 10.079], [4.368, 5.055, 9.41], [7.725, 8.555, 13.018], [8.445, 3.71, 12.606], [9.181, 1.003, 5.469], [1.27, 0.757, 8.7], [6.136, 8.292, 13.194], [7.906, 9.976, 12.273], [0.269, 9.429, 5.604], [5.67, 9.144, 5.636], [6.423, 6.782, 10.693], [3.341, 7.566, 8.849], [2.613, 5.385, 7.444], [0.478, 7.412, 14.139], [7.86, 4.992, 8.005], [8.038, 2.604, 7.186], [3.579, 3.365, 13.026], [3.978, 0.631, 5.604], [2.709, 4.539, 6.06], [9.059, 6.232, 9.879], [2.926, 8.864, 9.848], [3.137, 3.019, 6.357], [5.168, 0.045, 7.901], [8.206, 8.943, 8.228], [1.593, 9.673, 9.289], [0.126, 0.5, 5.986], [1.202, 4.577, 5.467], [2.591, 0.856, 7.773], [2.404, 3.664, 10.239], [9.595, 8.329, 7.649], [6.825, 8.054, 5.91], [2.774, 2.087, 12.24], [2.78, 1.459, 6.272], [4.622, 2.271, 9.612], [8.992, 4.563, 5.665], [7.953, 7.214, 10.574], [10.44, 6.802, 5.675], [4.462, 4.069, 11.762], [10.389, 5.257, 6.148], [9.93, 8.189, 15.146], [3.793, 6.082, 8.284], [8.491, 8.59, 14.468], [9.381, 3.72, 9.879], [7.364, 0.751, 11.442], [3.939, 5.173, 5.172], [8.042, 10.459, 7.662], [7.034, 8.044, 7.539], [0.086, 0.824, 7.599], [4.993, 6.322, 7.241], [9.786, 8.22, 6.034], [7.77, 4.099, 6.655], [8.137, 8.676, 9.802], [9.235, 4.966, 8.874], [5.045, 0.655, 9.402], [6.305, 4.276, 5.997], [5.329, 0.082, 6.278], [9.216, 3.057, 11.365], [7.97, 1.132, 6.55], [10.423, 5.112, 7.782], [3.044, 8.173, 11.302], [4.219, 3.625, 20.097], [7.268, 8.444, 18.497], [5.705, 7.085, 23.797], [9.549, 3.546, 20.27], [2.147, 5.278, 18.669], [2.128, 1.738, 16.236], [5.167, 9.701, 17.662], [7.098, 3.167, 19.862], [8.467, 1.833, 22.035], [1.747, 8.83, 23.423], [4.334, 0.081, 22.324], [7.822, 2.099, 17.6], [9.581, 3.583, 22.324], [4.323, 5.493, 19.042], [5.746, 5.328, 21.841], [9.032, 10.157, 17.483], [9.55, 7.192, 16.363], [4.706, 1.874, 17.811], [8.147, 7.079, 23.849], [2.895, 0.081, 23.848], [3.218, 5.332, 22.036], [4.314, 7.454, 19.89], [0.454, 7.083, 23.795], [2.076, 6.952, 16.489], [5.705, 3.581, 23.799], [0.497, 8.829, 21.838], [2.895, 3.581, 23.851], [1.747, 5.331, 23.423], [8.146, 0.08, 23.848], [6.999, 8.83, 23.425], [6.391, 5.749, 19.101], [1.747, 1.829, 23.424], [6.54, 0.797, 15.374], [0.495, 5.332, 21.837], [9.523, 0.019, 20.183], [9.14, 8.79, 19.148], [0.316, 7.894, 18.659], [3.218, 1.832, 22.035], [8.469, 8.83, 22.034], [8.467, 5.332, 22.033], [8.078, 5.149, 19.846], [4.665, 5.388, 17.193], [3.647, 7.132, 13.925], [8.918, 7.01, 20.249], [8.146, 3.582, 23.851], [5.745, 1.823, 21.841], [0.588, 6.184, 17.548], [0.495, 1.822, 21.839], [3.495, 0.445, 16.972], [4.409, 0.103, 20.195], [6.998, 1.829, 23.425], [5.63, 9.055, 19.511], [2.321, 8.053, 14.919], [7.089, 0.259, 17.172], [0.385, 0.719, 16.679], [9.276, 3.459, 16.693], [4.332, 3.582, 22.328], [5.453, 1.998, 19.643], [2.895, 7.08, 23.849], [5.746, 8.829, 21.841], [10.346, 2.121, 18.208], [9.584, 0.082, 22.322], [6.998, 5.331, 23.426], [3.218, 8.831, 22.034], [0.455, 3.583, 23.793], [4.333, 7.083, 22.324], [5.705, 0.082, 23.797], [0.454, 0.081, 23.795], [6.909, 0.461, 19.384], [8.694, 1.822, 19.468], [9.099, 5.1, 18.115], [9.584, 7.082, 22.322], [4.891, 10.436, 13.568], [1.508, 3.201, 19.814], [6.921, 2.722, 14.187], [1.96, 10.39, 18.026], [2.456, 4.335, 13.605], [7.034, 6.291, 16.746], [2.122, 8.857, 19.808], [9.797, 1.925, 15.529], [0.403, 9.458, 15.552], [6.391, 1.535, 12.45], [2.98, 4.134, 16.001], [8.693, 1.571, 11.029], [4.684, 6.937, 12.025], [0.419, 4.585, 16.208], [3.359, 9.769, 15.328], [7.869, 4.231, 15.537], [0.033, 4.965, 13.694]]}, "structure_after_r2SCAN": {"cell_angstrom": [10.5, 10.5, 29.0], "elements": "O O O O Si O O Si O O O Si O O Si O O Si O O O O O O O O O O Si O Si O Si O O Si O Si O O O O Si O Si O O Si O O Si Si Si O O Si O O O O O Si Si O Si Si O Si Si Si O O O O O O O O O O O Hf Hf O Hf Hf O O O O O O O O O O O O O Hf O Hf O Hf O O O Hf O O O O Hf O O O O O Hf O Hf O Hf Hf Hf Hf Hf Hf Hf Hf O O O Hf Hf O O Hf O O O Hf O Hf Sr Sr Y O O Sr Sr O O O Sr O Y O O O Sr", "tags": "10111101010011110011001101001001100010001001010101010111000000010100100111211111222121211122212122222212121112221111221211211111212212222222111211111111111111111", "positions_angstrom": [[1.042, 1.573, 10.03], [8.316, 8.392, 5.327], [4.536, 2.978, 14.138], [0.269, 3.116, 11.886], [1.598, 2.605, 11.129], [8.39, 7.49, 12.098], [6.318, 6.711, 5.149], [3.983, 3.706, 10.179], [1.421, 1.264, 5.403], [6.504, 0.645, 9.96], [6.534, 1.057, 5.828], [5.37, 5.598, 5.84], [4.039, 10.147, 10.106], [4.366, 5.054, 9.393], [7.501, 8.564, 12.94], [8.398, 3.813, 12.486], [9.181, 1.003, 5.469], [1.27, 0.757, 8.7], [5.978, 8.127, 13.241], [7.394, 9.968, 12.149], [0.269, 9.429, 5.604], [5.67, 9.144, 5.636], [6.354, 6.8, 10.658], [3.35, 7.561, 8.883], [2.613, 5.385, 7.444], [0.307, 7.639, 13.925], [7.86, 4.992, 8.005], [8.038, 2.604, 7.186], [3.514, 3.4, 12.978], [3.978, 0.631, 5.604], [2.709, 4.539, 6.06], [9.026, 6.204, 9.917], [2.945, 8.881, 9.868], [3.137, 3.019, 6.357], [5.168, 0.045, 7.901], [8.206, 8.943, 8.228], [1.62, 9.691, 9.304], [0.126, 0.5, 5.986], [1.202, 4.577, 5.467], [2.591, 0.856, 7.773], [2.349, 3.723, 10.223], [9.595, 8.329, 7.649], [6.825, 8.054, 5.91], [2.76, 2.098, 12.18], [2.78, 1.459, 6.272], [4.515, 2.289, 9.56], [8.992, 4.563, 5.665], [7.89, 7.208, 10.547], [10.44, 6.802, 5.675], [4.419, 4.098, 11.726], [10.389, 5.257, 6.148], [9.774, 8.449, 14.927], [3.793, 6.082, 8.284], [8.312, 8.829, 14.314], [9.351, 3.664, 9.818], [7.254, 0.874, 11.369], [3.939, 5.173, 5.172], [8.042, 10.459, 7.662], [7.034, 8.044, 7.539], [0.086, 0.824, 7.599], [4.993, 6.322, 7.241], [9.786, 8.22, 6.034], [7.77, 4.099, 6.655], [8.124, 8.669, 9.795], [9.235, 4.966, 8.874], [5.012, 0.707, 9.362], [6.305, 4.276, 5.997], [5.329, 0.082, 6.278], [9.194, 3.06, 11.331], [7.97, 1.132, 6.55], [10.423, 5.112, 7.782], [3.034, 8.217, 11.335], [3.891, 3.956, 19.817], [6.961, 8.872, 18.141], [5.334, 7.434, 23.484], [9.195, 3.871, 19.958], [1.872, 5.539, 18.416], [1.784, 1.955, 15.754], [4.8, 10.044, 17.412], [6.735, 3.508, 19.477], [8.096, 2.183, 21.721], [1.376, 9.18, 23.11], [3.962, 0.431, 22.011], [7.485, 2.322, 17.267], [9.21, 3.933, 22.011], [4.019, 5.828, 18.793], [5.374, 5.678, 21.528], [8.823, 10.422, 17.19], [9.372, 7.488, 16.161], [4.18, 2.258, 17.53], [7.775, 7.429, 23.536], [2.524, 0.431, 23.534], [2.847, 5.681, 21.722], [3.969, 7.794, 19.616], [0.083, 7.433, 23.482], [1.828, 7.352, 16.334], [5.334, 3.93, 23.486], [0.126, 9.179, 21.525], [2.524, 3.93, 23.538], [1.375, 5.68, 23.11], [7.775, 0.43, 23.534], [6.628, 9.18, 23.111], [6.08, 6.161, 18.817], [1.376, 2.178, 23.11], [6.324, 0.812, 15.109], [0.124, 5.681, 21.524], [9.173, 0.354, 19.868], [8.872, 9.102, 18.844], [0.052, 8.162, 18.47], [2.847, 2.182, 21.722], [8.098, 9.18, 21.721], [8.095, 5.682, 21.72], [7.745, 5.491, 19.532], [4.37, 5.693, 16.956], [3.473, 7.073, 13.886], [8.545, 7.358, 19.936], [7.775, 3.932, 23.538], [5.374, 2.173, 21.528], [0.355, 6.489, 17.315], [0.124, 2.172, 21.526], [3.166, 0.742, 16.589], [4.048, 0.436, 19.892], [6.627, 2.179, 23.112], [5.306, 9.396, 19.237], [2.181, 8.229, 14.652], [6.843, 0.41, 16.931], [0.051, 1.035, 16.303], [9.009, 3.815, 16.435], [3.961, 3.932, 22.014], [5.084, 2.325, 19.304], [2.524, 7.43, 23.536], [5.375, 9.178, 21.528], [10.012, 2.45, 17.873], [9.212, 0.432, 22.009], [6.627, 5.68, 23.112], [2.847, 9.181, 21.721], [0.084, 3.933, 23.48], [3.962, 7.433, 22.011], [5.334, 0.432, 23.484], [0.083, 0.431, 23.482], [6.548, 0.796, 19.111], [8.336, 2.152, 19.148], [8.791, 5.424, 17.828], [9.212, 7.431, 22.009], [4.801, 10.493, 13.265], [1.179, 3.458, 19.51], [6.913, 2.78, 14.123], [1.618, 10.753, 17.661], [2.35, 4.39, 13.427], [6.669, 6.583, 16.396], [1.838, 9.255, 19.472], [9.339, 2.246, 15.199], [0.177, 9.772, 15.247], [6.293, 1.749, 12.298], [2.782, 4.306, 15.839], [8.721, 1.518, 11.137], [4.588, 6.835, 12.024], [0.185, 4.869, 15.956], [3.178, 9.961, 14.986], [7.566, 4.546, 15.309], [-0.055, 5.179, 13.44]]}, "run_times": ["melt and quench of 2 cells with the learned potential PET-MAD, 64 runs (161 atoms): 2,506 to 7,075 s each on 4 vCPUs (AMD EPYC, Intel Xeon).", "r²SCAN relaxation, 128 runs (161 atoms): 135 to 1,122 s each on 16 vCPUs (AMD EPYC, Intel Xeon).", "HSE06 single point, 4 runs (161 atoms): 545 to 1,214 s each on 16 vCPUs (AMD EPYC, Intel Xeon)."]}